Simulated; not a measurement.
{"formula": "NiPSe3", "space_group": "R-3", "property": "band gap", "method": {"name": "HSE06, without phonons or spin–orbit coupling", "program": "dft", "known_error": "In our tests on 44 magnetic insulators of 3d metals, HSE06 missed the measured gap, mostly an edge of absorption, by 0.7 eV on average, and was usually too wide."}, "notes": ["Whether the gap is direct is judged in the zone of the magnetic cell, which is twice as large as the crystal's primitive cell and folds its bands.", "HSE06 can open a false gap in a magnetic chalcogenide, pnictide or intermetallic compound of V, Cr, Fe, Co or Ni that is really a metal, or make a real gap far too wide: in one of our tests three times the measured one.", "The remaining notes are on the crystal's structure and ground state.", "r²SCAN+rVV10 can choose the wrong magnetic order, or give one to a crystal that really has none."], "caution": "The crystal's structure or ground state is in some doubt; see the notes after the results.", "structure": {"cell": {"a": 6.137, "c": 19.688}, "sites": [["Ni", "6c", 0, 0, 0.1666], ["P", "6c", 0, 0, 0.4443], ["Se", "18f", 0.0002, 0.3502, 0.4194]], "relaxed_in": "r²SCAN+rVV10", "starting_structure": "a calculated one from the Alexandria database"}, "values": {"band_gap_eV": 2.41, "gap_type": "indirect", "least_direct_gap_eV": 2.5}, "measured": ["Measured on NiPSe3 (C2/m): optical gap 1.2 eV."], "ground_state": {"method": "r²SCAN+rVV10", "program": "dft", "energy_above_hull_meV_per_atom": 0, "band_gap_eV": 1.24, "magnetic_order": "antiferromagnetic"}, "notes_on_the_results": {"notes": ["The remaining notes are on the crystal's structure and ground state.", "In its magnetic order, a distortion strains the crystal by up to 0.2%, which is averaged out in the structure that is given."]}, "run_times": {"this_property": ["HSE06 single point with band energies (20 atoms, 18 k-points, bands at 12 k-points, spin-polarised): 1.9 min on 16 vCPUs (AMD EPYC)."]}}